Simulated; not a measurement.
{"formula": "Ba2Pt6GaAl", "space_group": "R-3m", "property": "optical response and colour of a metal", "method": {"name": "r²SCAN", "program": "dft", "known_error": "In our tests on 21 metals, its reflectance near 633 nm missed the measured one by 4 percentage points in the median, but by 19 to 28 in copper, TiN and AuAl₂, and in an earlier test by 38 in VN."}, "notes": ["The spectrum is that of independent particles, without local fields or spin–orbit coupling. The free electrons' damping isn't calculated, but taken as 0.1 eV. The transitions between bands are smeared by 0.1 eV, and their lifetimes, which would smooth peaks and dips, are left out.", "A reflectance is a flat surface's at normal incidence, and the colour is that of its mirror reflection in daylight. They and ε are means over polarisations. The film is free-standing and has that mean ε, and the sunlight is AM1.5G. The sphere is far smaller than the wavelength, and a value for a range is a mean over photon energy.", "The lowest plasmon is taken as the first energy at which ε₁ rises through zero with an ε₂ under 2, or under 5 if that zero is sharp. The strongest peak of energy loss can lie far higher. Over 8 eV ε₁ often grazes zero, so the plasmon can be many eV wide, and another zero could have counted. Its energy hasn't been tested against measurement."], "values": {"unscreened_plasma_energy_of_free_electrons_eV": 2.34, "least_unscreened_plasma_energy_over_polarisations_eV": 1.07, "polarisation_of_plasmon_and_onset": "across c", "lowest_plasmon_eV": 10.36, "interband_onset_eV": null, "reflectance_percent": {"450 nm": 52, "550 nm": 51, "633 nm": 53, "650 nm": 53}, "permittivity_at_633_nm": {"ε1": 0.44, "ε2": 18}, "interband_ε2": {"0.5 eV": 52, "0.75 eV": 41, "1 eV": 30, "1.25 eV": 23, "1.5 eV": 31, "2 eV": 18, "3 eV": 13, "5 eV": 5.4}, "colour_CIELAB": {"L*": 77, "a*": 2, "b*": -1, "C*": 2}, "sunlight_absorbed_by_an_opaque_piece_percent": 44, "daylight_through_a_10_nm_film_percent": 28, "width_of_hyperbolic_range_eV": 0.0, "absorption_of_a_small_sphere_in_water_um2_per_um3": {"400 to 700 nm": 15, "700 to 1350 nm": 4.6}, "mean_interband_ε2_from_800_to_2500_nm": 34}, "structure": {"cell": {"a": 6.79, "c": 16.43}, "sites": [["Ba", "6c", 0, 0, 0.206], ["Pt", "18h", 0.1321, 0.8679, 0.622], ["Ga", "3a", 0, 0, 0], ["Al", "3b", 0, 0, 0.5]], "relaxed_in": "r²SCAN", "starting_structure": "a calculated one from the Alexandria database"}, "ground_state": {"method": "r²SCAN", "program": "dft", "energy_above_hull_meV_per_atom": 76, "magnetic_order": "none"}, "notes_on_the_results": {"notes": ["The free electrons' plasma energy is 2.34 eV (2.8 across c and 1.1 along c). The plasmon is given for light polarised across c, where the crystal conducts best. That polarisation's ε₁ first rises through zero at 0.37 eV, but with an ε₂ of 91 that is too damped to count as a plasmon. The lowest zero that is sharp, or has little loss, is the plasmon at 10.36 eV.", "Up to 8 eV, the mean ε₂ of the transitions between bands has a local peak of 31 at 1.4 eV. For light polarised across c, the ε₂ of the transitions between bands is already over 1 at 0.3 eV, the lowest energy that is looked at, so no onset is given. A clear window, in which it stays under 1 just above the plasmon, is looked for only where the plasmon lies under 5 eV.", "At 633 nm, by axis, ε is −5.1 + 20i across c and 12 + 13i along c. Depending on the polarisation, it reflects 59% across c and 42% along c, a contrast of 17 points.", "The absorption of a small sphere of it in water has no strong, clear peak between 0.5 and 5 eV, but rises to 73 μm² per μm³ by 5 eV. The sphere's plasmon needs ε₁ near −3.5 and a small ε₂.", "From 1.43 eV to 3.82 eV, ε₁ is negative for one polarisation and positive for another, and that is the widest of several such stretches. But to count as hyperbolic it has to be larger in size than ε₂ in both, and no such range is 0.05 eV wide. Within that stretch it comes nearest at 2.68 eV, where ε is −5.9 + 13i across c and 8.6 + 16i along c."]}, "run_times": {"this_property": ["r²SCAN single point with independent-particle optics (10 atoms, 7×7×7 k-mesh, 176 bands, k·p interpolation between the k-points): 2.5 min on 4 vCPUs (Intel Xeon)."]}}